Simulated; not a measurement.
{"formula": "Mg2V2O7", "space_group": "C2/c", "property": "relaxed structure and formation energy", "method": {"name": "r²SCAN", "program": "dft", "known_error": "On oxides and halides in our tests, it missed measured formation enthalpies by 0.07 eV per atom and volumes by 1% on average. Its competing phases and elements may have used one too. Put on one zero, their energies agreed within 0.13 meV per atom in nine of ten, but about one magnetic run in fifty ended in another state."}, "notes": ["A learned potential took the relaxation's first steps, and DFT finished it. No distortion of lower symmetry was looked for, except any that an order of spins or orbitals brings, so the crystal may be unstable against one.", "The hull is built from a list of measured and predicted phases of these elements, in the same method. Most of those were relaxed by a learned potential and then loosely by DFT, which in a few left the potential's cell as it was.", "In our tests the cohesive energies of 22 transition metals missed by 0.4 eV per atom on average, and a compound carries its elements' errors in proportion.", "A label such as O1 counts that element's sites, in the structure's order.", "The formation energy is relative to hcp Mg, bcc V and O₂ molecules.", "In our tests on thirteen oxides of pentavalent V, the gap in r²SCAN was from 13% narrower than the measured one to 30% wider, and more often wider."], "caution": "Some of these results are doubtful; see the notes after them.", "values": {"formation_energy_eV_per_atom": -2.773, "energy_above_hull_meV_per_atom": 9, "cohesive_energy_eV_per_atom": 5.74, "band_gap_eV": 3.51, "gap_is_direct": false, "least_direct_gap_eV": 3.62, "density_g_per_cm3": 2.98, "volume_Å3_per_atom": 13.32, "magnetic_order": "none", "dimensions_of_bonding": 3, "is_polar": false, "nearest_neighbours_Å": {"V–O": 1.65, "Mg–O": 1.98}, "neighbours": {"Mg": "5 O (1 at 1.98, 2 at 2.01 and 2 at 2.06 Å) [MgO₅ trigonal bipyramid]", "V": "4 O (1 at 1.65, 2 at 1.71 and 1 at 1.77 Å) [VO₄ tetrahedron]", "O1": "2 V at 1.77 Å (147° apart)", "O2": "1 V at 1.71 Å and 2 Mg at 2.01 and 2.06 Å", "O3": "1 V at 1.71 Å and 2 Mg at 2.01 and 2.06 Å", "O4": "1 V at 1.65 Å and 1 Mg at 1.98 Å"}, "shortest_distances_of_other_pairs_Å": {"Mg–Mg": 3.09, "Mg–V": 3.33, "V–V": 3.4}, "lowest_mixture_of_other_formulas": [{"formula": "Mg3V2O8", "space_group": "Cmce", "share_of_atoms": 0.591, "formation_energy_eV_per_atom": -2.839, "structure_is_from": "the Materials Project"}, {"formula": "MgV2O6", "space_group": "C2/c", "share_of_atoms": 0.409, "formation_energy_eV_per_atom": -2.676, "structure_is_by_analogy": true}], "energy_above_that_mixture_meV_per_atom": -1}, "measured": ["Measured on Mg2V2O7 (phase not stated): density 3.1 g/cm³ (298 K).", "Measured on Mg2V2O7 (triclinic, P-1): density 3.26 g/cm³ (from X-ray cell).", "Measured on Mg2V2O7 (triclinic, P-1): density 3.26 g/cm³ (calculated from X-ray cell).", "Measured on Mg2V2O7 (triclinic, P-1): formation enthalpy -2835.9 kJ/mol (298 K).", "Measured on Mg2V2O7 (phase not stated): formation enthalpy -2836 kJ/mol (298 K).", "Measured on Mg2V2O7 (phase not stated): formation enthalpy -2842.2 kJ/mol (298 K).", "Measured on Mg2V2O7 (P-1): volume 12.13 Å³/atom (diffraction)."], "structure": {"cell": {"a": 7.51, "b": 8.291, "c": 10.124, "beta": 111.64}, "sites": [["Mg", "8f", 0.1764, 0.0742, 0.4792], ["V", "8f", 0.2413, 0.2609, 0.7926], ["O", "4e", 0, 0.6781, 0.25], ["O", "8f", 0.1112, 0.094, 0.1042], ["O", "8f", 0.2203, 0.2638, 0.3628], ["O", "8f", 0.2221, 0.4105, 0.1177]], "relaxed_in": "r²SCAN", "before_relaxation": {"source": "a guess, made by putting other elements into another crystal's structure, and relaxing or resizing it with learned potentials", "space_group": "C2/c", "cell": {"a": 7.547, "b": 8.342, "c": 10.179, "beta": 111.58}, "sites": [["Mg", "8f", 0.1742, 0.0753, 0.4787], ["V", "8f", 0.2382, 0.262, 0.7919], ["O", "4e", 0, 0.6686, 0.25], ["O", "8f", 0.111, 0.0972, 0.102], ["O", "8f", 0.2234, 0.2633, 0.3636], ["O", "8f", 0.2325, 0.4121, 0.1223]]}}, "notes_on_the_results": {"notes": ["Through its 5 O, Mg shares edges with 2 Mg, and corners with 5 V. Through its 4 O, V shares corners with 5 Mg and 1 V (V–O–V 147°).", "The crystal lies 9 meV per atom above another structure of this formula, a measured one (COD 9009746) in space group P2_1/c. That structure has a formation energy of −2.782 eV per atom and 11.7 Å³ per atom, and is listed with 44 atoms in its primitive cell. On its own mesh of k-points, that structure's gap is 3.6 eV in r²SCAN.", "The MgV₂O₆ in the mixture lies 13 meV per atom below a measured form, which is in space group C2/m (COD 1522587).", "The relaxed crystal is itself among the listed phases, one built by analogy with a form of Zn₂V₂O₇.", "No moments survive from a start with parallel spins.", "The band gap is indirect, from Γ to the zone-boundary point k = (0.5, 0.5, 0). The least direct gap lies at the zone-boundary point k = (0.5, 0.5, 0). Here k is in the reciprocal axes of the conventional cell."]}, "run_times": {"relaxation_and_ground_state": ["The learned potential PET-OMat, first guess at the structure, which DFT may not use (22 atoms): 10 s on 4 vCPUs (Intel Xeon).", "r²SCAN single point (22 atoms, 30 k-points, spin-polarised): 16 s on 4 vCPUs (AMD EPYC).", "r²SCAN single point (22 atoms, 144 k-points): 11 s on 16 vCPUs (AMD EPYC).", "r²SCAN relaxation (22 atoms, 30 k-points, 7 steps): 9 s on 16 vCPUs (AMD EPYC).", "r²SCAN single point with band energies, 2 runs (22 atoms, 30 k-points): 7 s (bands at 43 k-points) and 10 s (bands at 91 k-points) on 16 vCPUs (AMD EPYC).", "r²SCAN single point with band energies (22 atoms, 30 k-points, bands at 15 k-points): 12 s on 4 vCPUs (AMD EPYC).", "Together these used 12 vCPU-minutes."]}}